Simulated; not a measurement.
{"formula": "NiRh4Ir7", "space_group": "P-1", "property": "magnetic ground state among collinear orders", "method": {"name": "r²SCAN", "program": "dft", "known_error": "On metals of V to Ni other than oxides and halides in our tests, it told rightly whether a magnet has a net moment or is an antiferromagnet in 82 of 96, made strong magnets' net moments 14% too large on average, and gave moments to 13 of 22 that have no magnetic order. Its competing phases and elements may have used any of our builds. Put on one zero, their energies agreed within 0.13 meV per atom in nine of ten, but about one magnetic run in fifty ended in another state."}, "notes": ["The moments are spins alone, and a site's is that within a sphere whose radius is about 0.4 of its atom's shortest bond.", "A label such as Rh1 counts that element's sites, in the structure's order.", "The values with spin–orbit coupling rest on a further run, with no atom moved and the spins started along c. All the others leave it out.", "Moments that are too large can reverse the polarisation's sign, as they do in iron.", "In our tests r²SCAN made most magnetic metals' net moments too large, a few by over half. A weak moment can be several times too large, and even a large one may not be real."], "caution": "Some of these results are doubtful; see the notes after them.", "structure": {"cell": {"a": 4.662, "b": 5.401, "c": 6.771, "alpha": 90.06, "beta": 76.62, "gamma": 89.94}, "sites": [["Ni", "1a", 0, 0, 0], ["Rh", "2i", 0.2235, 0.4994, 0.3292], ["Rh", "2i", 0.2775, 0.2483, 0.6703], ["Ir", "1c", 0, 0.5, 0], ["Ir", "2i", 0.2201, 0.0012, 0.3313], ["Ir", "2i", 0.2748, 0.7546, 0.6705], ["Ir", "2i", 0.4963, 0.7531, 0.9984]], "relaxed_in": "r²SCAN", "starting_structure": "a calculated one from the Alexandria database"}, "values": {"magnetic_order": "ferromagnetic", "kind_of_order_is_decided_in_this_method": true, "net_moment_μB_per_formula_unit": 2.26, "magnetisation_T": 0.16, "site_moments_μB": {"Ni": 0.87, "Rh1": 0.12, "Rh2": 0.21, "Ir1": 0.13, "Ir2": 0.09, "Ir3": 0.16, "Ir4": 0.08}, "spin_polarisation_at_fermi_level_percent": -9, "with_spin_orbit": {"sizes_of_spin_moments_μB": {"Ni": 0.79, "Rh": 0.14, "Ir": 0.1}, "net_spin_moment_μB_per_formula_unit": 1.95}, "without_it_on_the_same_k_points": {"sizes_of_spin_moments_μB": {"Ni": 0.86, "Rh": 0.16, "Ir": 0.11}, "net_spin_moment_μB_per_formula_unit": 2.24}, "list_of_orders": [{"order": "parallel spins", "energy_meV_per_magnetic_atom": 0}, {"order": "spins opposed in none of the Ni–Ni pairs at 4.66 Å, none at 5.40 Å and half at 6.77 Å", "energy_meV_per_magnetic_atom": 6.5}, {"order": "spins opposed in all of the Ni–Ni pairs at 4.66 Å, none at 5.40 Å and all at 6.77 Å", "energy_meV_per_magnetic_atom": 17.3}, {"order": "spins opposed in none of the Ni–Ni pairs at 4.66 Å, none at 5.40 Å and all at 6.77 Å", "energy_meV_per_magnetic_atom": 17.8}]}, "ground_state": {"method": "r²SCAN", "program": "dft", "energy_above_hull_meV_per_atom": 51}, "notes_on_the_results": {"notes": ["By their coarse meshes of k-points, the list's energies can be several meV off.", "The polarisation is averaged over about 0.1 eV, and is negative since it favours the minority spin.", "This is the lowest state found from ten collinear starts. The list's distances and energies, per Ni, are from rougher runs with fewer k-points, on the structure relaxed from parallel spins. With the two compared states relaxed and with the full k-points, the best other state lies 4.7 meV per Ni higher. The list leaves out further states, from +19.2 up."]}}